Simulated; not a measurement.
{"formula": "CsFe(SO4)2", "space_group": "P-3", "property": "electronic permittivity and Born charges", "method": {"name": "HSE06 perturbation theory, with the ions held, on the structure from r²SCAN+U (U = 2.5 eV on Fe), in its magnetic order and averaged over that order's domains", "program": "dft", "known_error": "In our tests of HSE06 on 15 magnetic insulators, beside four in which it gave no value or didn't finish, the electronic permittivity was typically 6% from the measured one, and no crystal's mean error was much over 10%, except in two compounds of Eu, whose values were 20 and 51% too high."}, "notes": ["The indices and the reflectance, at normal incidence, hold well below the gap and above the vibrations, and the polarisability is by Clausius and Mossotti's relation. A single permittivity is a mean over directions, and the single index and the reflectance follow from the mean electronic permittivity. The principal indices are listed lowest first, and the birefringence is their spread.", "Tensors have x along a and y in the plane of a and b, and a Born tensor is that of the atom at its site's listed position, with a row for each direction of the field. An element's sites are numbered in the structure's order.", "The structure's stability wasn't tested in HSE06.", "The remaining notes are on the crystal's structure and ground state.", "In our tests on oxides, the gap in r²SCAN with a U missed measured ones by 0.5 eV on average, and was about as often too wide as too narrow.", "r²SCAN+U can choose the wrong magnetic order, or give one to a crystal that really has none."], "structure": {"cell": {"a": 4.914, "c": 8.817}, "sites": [["Cs", "1a", 0, 0, 0], ["Fe", "1b", 0, 0, 0.5], ["S", "2d", "1/3", "2/3", 0.3095], ["O", "2d", "1/3", "2/3", 0.1446], ["O", "6g", 0.0753, 0.3609, 0.3661]], "relaxed_in": "r²SCAN+U (U = 2.5 eV on Fe)", "starting_structure": "a calculated one from the Materials Project"}, "values": {"electronic_permittivity": 2.73, "refractive_index": 1.65, "principal_refractive_indices": [1.615, 1.668, 1.668], "birefringence": 0.053, "reflectance_below_the_gap": 0.06, "electronic_polarisability_Å3_per_formula_unit": 16.1, "electronic_permittivity_tensor": [[2.78, 0, 0], [0, 2.78, 0], [0, 0, 2.61]], "born_charges_e": [{"site": "Cs", "mean": 1.38, "tensor": [[1.3, 0.01, 0], [-0.01, 1.3, 0], [0, 0, 1.54]]}, {"site": "Fe", "mean": 4.0, "tensor": [[4.4, 0.76, 0], [-0.76, 4.4, 0], [0, 0, 3.19]]}, {"site": "S", "mean": 4.23, "tensor": [[4.44, -0.86, 0], [0.86, 4.44, 0], [0, 0, 3.8]]}, {"site": "O1", "mean": -1.53, "tensor": [[-1.15, 0.1, 0], [-0.1, -1.15, 0], [0, 0, -2.28]]}, {"site": "O2", "mean": -1.8, "tensor": [[-1.09, -0.09, 0.04], [-0.34, -3.01, 1.02], [0.06, 0.74, -1.29]]}]}, "ground_state": {"method": "r²SCAN+U", "program": "dft", "energy_above_hull_meV_per_atom": 0, "magnetic_order": "antiferromagnetic"}, "run_times": {"this_property": ["HSE06 single point (24 atoms, 12 k-points, spin-polarised): 31 s on 16 vCPUs (AMD EPYC).", "HSE06 DFPT permittivity and Born charges with their ground state (24 atoms, 12 k-points, further k-points of its own for the field's response, spin-polarised): 3.3 min on 32 vCPUs (AMD EPYC).", "Together these used 1.9 vCPU-hours."]}}